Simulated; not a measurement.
{"formula": "NbPd6Al", "space_group": "P4/mmm", "property": "relaxed structure and formation energy", "method": {"name": "r²SCAN", "program": "dft", "known_error": "On alloys and other crystals with few anions or none in our tests, it missed measured formation enthalpies by 0.05 eV per atom and volumes by 1.5% on average. Its competing phases and elements may have used any of our builds. Put on one zero, their energies agreed within 0.13 meV per atom in nine of ten, but about one magnetic run in fifty ended in another state."}, "notes": ["A learned potential took the relaxation's first steps, and DFT finished it. No distortion of lower symmetry was looked for, except any that an order of spins or orbitals brings, so the crystal may be unstable against one.", "The hull is built from a list of measured and predicted phases of these elements, in the same method. Most of those were relaxed by a learned potential and then loosely by DFT, which in a few left the potential's cell as it was.", "In our tests the cohesive energies of 22 transition metals missed by 0.4 eV per atom on average, and a compound carries its elements' errors in proportion.", "The states at the Fermi level are averaged over about 0.1 eV.", "A label such as Pd1 counts that element's sites, in the structure's order.", "The formation energy is relative to bcc Nb, fcc Pd (ferromagnetic in r²SCAN, unlike the real metal; the moments lower that metal by about 10 meV per Pd atom) and fcc Al.", "Our list of phases has no other structure of this formula, so none was compared."], "values": {"formation_energy_eV_per_atom": -0.555, "energy_above_hull_meV_per_atom": 0, "cohesive_energy_eV_per_atom": 4.88, "band_gap_eV": 0.0, "states_at_fermi_level_per_eV_per_atom": 0.2, "unenhanced_sommerfeld_coefficient_mJ_per_K2_per_mol_of_atoms": 0.48, "density_g_per_cm3": 10.58, "volume_Å3_per_atom": 14.88, "magnetic_order": "none", "dimensions_of_bonding": 3, "is_polar": false, "nearest_neighbours_Å": {"Nb–Pd": 2.76, "Pd–Al": 2.76, "Pd–Pd": 2.76}, "neighbours": {"Nb": "12 Pd at 2.76 Å [cuboctahedron]", "Pd1": "8 Pd at 2.76 Å and 4 Nb at 2.76 Å [cuboctahedron]", "Pd2": "8 Pd at 2.76 Å and 4 Al at 2.76 Å [cuboctahedron]", "Pd3": "2 Nb at 2.76 Å, 8 Pd at 2.76 Å and 2 Al at 2.76 Å [cuboctahedron]", "Al": "12 Pd at 2.76 Å [cuboctahedron]"}, "shortest_distances_of_other_pairs_Å": {"Nb–Al": 3.9, "Nb–Nb": 3.91, "Al–Al": 3.91}, "lowest_mixture_of_other_formulas": [{"formula": "Pd2Al", "space_group": "Pnma", "share_of_atoms": 0.375, "formation_energy_eV_per_atom": -0.828, "structure_is_from": "the Materials Project"}, {"formula": "NbPd5", "space_group": "Cmmm", "share_of_atoms": 0.375, "formation_energy_eV_per_atom": -0.357, "structure_is_from": "Alexandria"}, {"formula": "NbPd3", "space_group": "Pmmn", "share_of_atoms": 0.25, "formation_energy_eV_per_atom": -0.442, "structure_is_from": "the Materials Project"}], "energy_above_that_mixture_meV_per_atom": 0}, "structure": {"cell": {"a": 3.908, "c": 7.795}, "sites": [["Nb", "1a", 0, 0, 0], ["Pd", "1c", 0.5, 0.5, 0], ["Pd", "1d", 0.5, 0.5, 0.5], ["Pd", "4i", 0, 0.5, 0.2495], ["Al", "1b", 0, 0, 0.5]], "relaxed_in": "r²SCAN", "before_relaxation": {"source": "a calculated one from the Alexandria database", "space_group": "P4/mmm", "cell": {"a": 3.942, "c": 7.878}, "sites": [["Nb", "1a", 0, 0, 0], ["Pd", "1c", 0.5, 0.5, 0], ["Pd", "1d", 0.5, 0.5, 0.5], ["Pd", "4i", 0, 0.5, 0.2495], ["Al", "1b", 0, 0, 0.5]]}}, "notes_on_the_results": {"notes": ["The relaxed crystal is itself among the listed phases, one from Alexandria.", "No lower state came from starting with parallel or opposed spins.", "Its electrons could fill whole bands, but these overlap the next by at least 1.73 eV."]}, "run_times": {"relaxation_and_ground_state": ["The learned potential PET-MAD, first guess at the structure, which DFT may not use (8 atoms): 13 s on 4 vCPUs (Intel Xeon).", "r²SCAN single point, 11 runs: from 4 s (8 atoms, 294 k-points, light settings) to 31 s (16 atoms, 150 k-points, spin-polarised, light settings) on 4 vCPUs, summing to 2.3 min.", "r²SCAN single point (8 atoms, 294 k-points, spin-polarised, light settings): 6 s on 16 vCPUs (AMD EPYC).", "r²SCAN relaxation (8 atoms, 294 k-points, 5 steps): 11 s on 4 vCPUs (Intel Xeon 6975P-C).", "r²SCAN single point with band energies (8 atoms, 384 k-points, bands at 186 k-points): 20 s on 4 vCPUs (Intel Xeon).", "Together these used 14 vCPU-minutes."]}}